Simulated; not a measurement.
{"formula": "CoFeCrO4", "space_group": "Imma", "property": "Bader charges", "method": {"name": "r²SCAN+U (U = 2.3 eV on Co, 2.5 eV on Fe and 1 eV on Cr), with Bader's analysis of the density", "program": "our DFT code", "known_error": "In our tests on over 100 crystals, our DFT code's and VASP's mean charges of an element differed by 0.01 e in the median, and by about 0.3 e at most, in perchlorates, where our DFT code's match a calculation with all the electrons."}, "notes": ["A Bader charge is not an oxidation state: in a salt it's usually smaller, and in an alloy it also counts how the atoms share the space.", "Our own script averages the atoms' charges, and gives any maximum of the density on a bond between two like atoms of a non-metal or metalloid to those atoms.", "The remaining notes are on the crystal's structure and ground state.", "In our tests on oxides, the gap in r²SCAN with a U missed measured ones by 0.5 eV on average, and was about as often too wide as too narrow.", "r²SCAN+U can choose the wrong magnetic order, or give one to a crystal that really has none."], "caution": "The crystal's structure or ground state is in some doubt; see the notes after the results.", "values": {"mean_charges_e": {"Co": 1.4, "Fe": 1.8, "Cr": 1.88, "O": -1.27}, "mean_basin_volumes_Å3": {"Co": 8.6, "Fe": 9.7, "Cr": 7.5, "O": 11.8}}, "structure": {"cell": {"a": 5.852, "b": 5.922, "c": 8.415}, "sites": [["Co", "4c", 0.25, 0.25, 0.25], ["Fe", "4e", 0, 0.25, 0.6331], ["Cr", "4a", 0, 0, 0], ["O", "8h", 0, 0.0067, 0.2355], ["O", "8i", 0.23, 0.25, -0.0006]], "relaxed_in": "r²SCAN+U (U = 2.3 eV on Co, 2.5 eV on Fe and 1 eV on Cr)", "starting_structure": "a calculated one from the Materials Project"}, "ground_state": {"method": "r²SCAN+U", "program": "our DFT code", "energy_above_hull_meV_per_atom": 15, "magnetic_order": "ferrimagnetic"}, "notes_on_the_results": {"notes": ["The remaining notes are on the crystal's structure and ground state.", "Another structure of this formula, one from OQMD in space group P4_122, lies 7 meV per atom below the crystal."]}, "run_times": {"this_property": ["Our DFT code, r²SCAN+U single point with Bader charges (14 atoms, 300 k-points, spin-polarised): 25 s on 16 vCPUs (AMD EPYC)."]}}